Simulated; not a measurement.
{"material": "RhSi on ZnO(10-10)", "family": "contacts to zinc oxide and gallium oxide", "design": {"semiconductor": "ZnO", "face": "(10-10)", "contact": "RhSi"}, "name": "RhSi on ZnO(10-10)", "semiconductor": "ZnO", "semiconductor_face": "(10-10)", "contact": "RhSi", "contact_structure": "FeSi type", "contact_space_group": "P2_13", "spin": "none, so any magnetic order is left out", "terminating_element": null, "segregated_element": null, "method": "Periodic cells of alternating semiconductor and contact, each with two interfaces and its own orientation of the contact, which takes the strain. The learned potential PET-MAD chose each cell's endings and arrangement. Our DFT code then relaxed all but the semiconductor's middle in r²SCAN (PAW, 480 eV). A barrier joins r²SCAN's Fermi level to the bulk's HSE06 band edges through the electrostatic potential in that middle, with spin–orbit coupling in the valence edge. It and the interface energy are means of the cell's two interfaces. The interface energy is against the bulk semiconductor and the strained contact, whose strain energy is the learned potential's, at the chemical potentials given, which are in the middle of any range that is left free, and against the pure element for any added atoms. That with no reservoir has each cell at the potentials that favour it least, of those that the two crystals allow. A relaxation has settled once its forces are under 0.12 eV/Å and the next step promises under 0.03 eV, or once they are under 0.35 eV/Å and two steps have gained under 0.03 eV.", "check_against_measurements": {"summary": "This method failed its comparison with measurements on such contacts. Against published electron barriers of 28 contacts on ZnO and β-Ga₂O₃, it was 0.57 eV off (root mean square), and 0.28 eV too low on average. The difference between two contacts was 0.75 eV off, which is worse than the 0.25 eV of predicting none, as it makes barriers vary with the metal far more than measured ones do. Compounds and interface energies are unchecked. That comparison came before the search was made to favour stoichiometric faces, and a rerun of most of its cases was still worse than predicting none. The calculated gaps of ZnO and β-Ga₂O₃ are only 2.50 and 4.19 eV, against a measured 3.35 (as quoted in Allen's thesis, University of Canterbury, 2008) and 4.88 (as quoted by Mock et al., Physical Review B 96, 245205, 2017), so hole barriers are probably too low. So these values are this method's, and aren't known to be a real contact's.", "properties": {}}, "notes": ["with one cell, the barrier is that of the arrangement found, and another search could give a different one", "every interface is clean and at 0 K; the search lets the outer 3 to 4 Å of each crystal mix, which for a reactive metal can take up most or all of the contact, as that may be only 11 Å thick", "the search is short and can miss the lowest arrangement, and the barriers have no image lowering or band bending", "the k-mesh is shifted to leave out the zone's centre, so states at a band's very edge aren't sampled; a negative barrier means that the Fermi level lies in the band, and its size is rough", "VASP supplied the band edges' small steps from the k-mesh to the true extrema, and the spin–orbit shift", "in choosing the cells, any more or less O than a stoichiometric face has was priced at whichever end of the semiconductor's range of chemical potentials favours it least"], "caution": "Some of these results are doubtful; see the notes after them.", "electron_barrier_eV": -0.11, "hole_barrier_eV": 2.61, "hse06_band_gap_eV": 2.5, "interface_energy_J_per_m2": 1.33, "interface_energy_with_no_reservoir_J_per_m2": 1.43, "values_are": "means over the cells", "cells_without_a_result": 0, "barrier_standard_error_eV": 0.27, "barrier_standard_error_is": "from the 0.27 eV by which such a contact's cells usually scatter", "chemical_potentials_against_the_elements_eV": {"Zn": -1.64, "O": -1.64, "Rh": -0.81, "Si": -0.81}, "cells": [{"contact_face": "(100)", "contact_strains_percent": [5.2, -2.2], "area_angstrom2": 67.7, "formula": "O63Rh36Si37Zn63", "electron_barrier_eV": -0.11, "hole_barrier_eV": 2.61, "interface_energy_J_per_m2": 1.33, "rough_electron_barriers_at_the_semiconductors_upper_and_lower_faces_from_the_field_in_its_middle_eV": [0.08, -0.31], "k_mesh": [4, 4, 1], "largest_force_eV_per_angstrom": 0.065, "relaxation_settled": true, "thickest_mixed_layer_angstrom": 0.3, "contact_atoms": 73, "contact_atoms_over_3.6_angstrom_from_the_semiconductors": 48, "structure_from_the_learned_potential": {"lattice_angstrom": [[-6.478, 0.0, 0.0], [-3.239, -10.451, 0.0], [1.278, 1.722, 36.793]], "species": ["Si", "Si", "Si", "Si", "Rh", "Si", "Si", "Rh", "Rh", "Rh", "Rh", "Rh", "Si", "Si", "Si", "Rh", "Si", "Si", "Rh", "Si", "Rh", "O", "Zn", "O", "Zn", "Si", "O", "Zn", "Zn", "Zn", "Zn", "O", "O", "O", "O", "Zn", "O", "O", "O", "Zn", "Zn", "Zn", "O", "Zn", "O", "Zn", "O", "Zn", "O", "O", "Zn", "Zn", "Zn", "O", "Zn", "O", "Zn", "O", "Zn", "O", "Zn", "O", "Zn", "O", "Zn", "O", "Zn", "O", "Zn", "O", "Zn", "O", "Zn", "O", "Zn", "O", "Zn", "O", "Zn", "O", "Zn", "O", "Zn", "O", "Zn", "O", "Zn", "O", "Zn", "O", "Zn", "O", "Zn", "O", "Zn", "O", "Zn", "O", "Zn", "O", "Zn", "O", "Zn", "O", "Zn", "O", "Zn", "O", "Zn", "O", "Zn", "O", "Zn", "O", "Zn", "O", "Zn", "Zn", "Zn", "Zn", "O", "O", "O", "O", "O", "Zn", "Zn", "Zn", "Zn", "O", "O", "O", "Zn", "O", "O", "Zn", "O", "O", "Zn", "Zn", "Zn", "O", "Zn", "O", "O", "Zn", "O", "Zn", "Si", "Si", "Si", "Rh", "Rh", "Rh", "Si", "Rh", "Si", "Si", "Rh", "Rh", "Rh", "Rh", "Si", "Si", "Si", "Rh", "Si", "Si", "Si", "Rh", "Rh", "Rh", "Rh", "Rh", "Rh", "Si", "Si", "Si", "Si", "Si", "Si", "Rh", "Rh", "Rh", "Rh", "Rh", "Rh", "Si", "Si", "Si", "Si", "Si", "Si", "Rh", "Rh", "Rh", "Rh", "Rh", "Rh"], "cartesian_positions_angstrom": [[-6.21, -5.446, -15.298], [-2.992, -1.87, -15.242], [-3.005, -9.004, -15.171], [-2.42, -4.785, -14.537], [-7.932, -7.324, -14.464], [-5.676, -8.295, -14.368], [-5.55, -1.329, -14.369], [-4.784, -3.651, -14.388], [-1.568, -0.201, -14.089], [-2.346, -2.812, -13.14], [-5.625, -6.124, -13.074], [-8.917, -9.783, -12.92], [-3.438, -7.208, -12.972], [-6.621, -3.785, -12.787], [-3.445, -0.086, -12.672], [-1.789, -5.554, -12.384], [-3.927, -4.414, -12.277], [-0.68, -1.347, -12.148], [-5.104, -8.666, -11.98], [-7.44, -7.81, -11.956], [-4.904, -2.066, -11.871], [-1.347, -1.314, -10.526], [-8.152, -10.361, -10.407], [-7.923, -8.115, -10.311], [-5.062, -5.372, -10.322], [-4.814, -10.145, -10.179], [-4.849, -7.348, -10.14], [-1.777, -4.816, -10.127], [-6.219, -2.528, -9.535], [-3.706, -2.553, -9.535], [-3.139, -7.762, -9.352], [-3.423, -9.821, -9.291], [-6.541, -4.521, -9.275], [-6.152, -9.988, -9.216], [-3.465, -4.547, -9.229], [-6.376, -7.942, -9.114], [-6.481, -2.011, -7.619], [-3.273, -2.062, -7.622], [-3.196, -7.216, -7.489], [-6.5, -5.202, -7.421], [-3.286, -5.219, -7.4], [-6.486, -0.061, -7.384], [-6.466, -7.194, -7.379], [-3.2, -0.131, -7.326], [-8.081, -9.846, -6.568], [-1.633, -2.636, -6.628], [-1.652, -4.602, -6.527], [-4.88, -2.634, -6.576], [-4.84, -9.834, -6.493], [-4.898, -4.599, -6.494], [-4.807, -7.849, -6.503], [-8.097, -7.856, -6.487], [-1.62, -5.212, -4.644], [-8.098, -7.198, -4.662], [-4.86, -5.226, -4.625], [-4.852, -7.203, -4.668], [-8.098, -10.456, -4.642], [-4.859, -1.981, -4.722], [-4.856, -10.48, -4.614], [-1.621, -2.004, -4.746], [-3.239, -7.831, -3.74], [-3.239, -9.811, -3.74], [-6.478, -7.831, -3.74], [-6.478, -9.811, -3.74], [-6.478, -2.605, -3.74], [-6.478, -4.585, -3.74], [-3.239, -2.605, -3.74], [-3.239, -4.585, -3.74], [-6.478, -5.218, -1.87], [-6.478, -7.198, -1.87], [-3.239, -5.218, -1.87], [-3.239, -7.198, -1.87], [-6.478, -10.444, -1.87], [-3.239, -1.973, -1.87], [-3.239, -10.444, -1.87], [-6.478, -1.973, -1.87], [-8.097, -7.831, -0.935], [-8.097, -9.811, -0.935], [-4.858, -7.831, -0.935], [-4.858, -9.811, -0.935], [-4.858, -2.605, -0.935], [-4.858, -4.585, -0.935], [-1.619, -2.605, -0.935], [-1.619, -4.585, -0.935], [-4.858, -5.218, 0.935], [-4.858, -7.198, 0.935], [-1.619, -5.218, 0.935], [-8.097, -7.198, 0.935], [-4.858, -10.444, 0.935], [-1.619, -1.973, 0.935], [-8.097, -10.444, 0.935], [-4.858, -1.973, 0.935], [-6.478, -7.831, 1.87], [-6.478, -9.811, 1.87], [-3.239, -7.831, 1.87], [-3.239, -9.811, 1.87], [-3.239, -2.605, 1.87], [-3.239, -4.585, 1.87], [-6.478, -2.605, 1.87], [-6.478, -4.585, 1.87], [-3.239, -5.218, 3.74], [-3.239, -7.198, 3.74], [-6.478, -5.218, 3.74], [-6.478, -7.198, 3.74], [-3.239, -10.444, 3.74], [-6.478, -1.973, 3.74], [-6.478, -10.444, 3.74], [-3.239, -1.973, 3.74], [-4.855, -7.832, 4.642], [-4.854, -9.811, 4.669], [-8.098, -7.826, 4.657], [-8.099, -9.81, 4.676], [-1.617, -2.619, 4.643], [-1.624, -4.598, 4.7], [-4.86, -2.608, 4.658], [-4.862, -4.588, 4.688], [-1.583, -0.013, 6.503], [-4.853, -0.01, 6.514], [-4.904, -5.228, 6.542], [-1.651, -5.227, 6.564], [-4.826, -7.207, 6.518], [-1.606, -1.989, 6.525], [-8.098, -7.209, 6.546], [-4.857, -1.989, 6.55], [-6.454, -9.791, 7.414], [-6.451, -7.804, 7.41], [-3.22, -2.673, 7.407], [-3.236, -7.831, 7.461], [-6.483, -2.644, 7.458], [-3.223, -9.822, 7.503], [-3.294, -4.644, 7.526], [-6.508, -4.618, 7.531], [-3.131, -0.056, 9.179], [-3.146, -2.002, 9.256], [-6.349, -7.168, 9.277], [-6.417, -0.064, 9.31], [-6.484, -2.017, 9.34], [-3.201, -7.253, 9.375], [-3.336, -5.232, 9.401], [-6.597, -5.176, 9.426], [-7.949, -7.765, 10.219], [-7.972, -9.862, 10.245], [-4.75, -2.333, 10.234], [-1.757, -4.549, 10.275], [-4.819, -10.126, 10.344], [-4.77, -7.806, 10.379], [-4.997, -4.449, 10.419], [-1.626, -2.583, 10.456], [-7.775, -10.102, 11.967], [-1.843, 0.038, 12.046], [-5.019, -3.959, 12.098], [-6.029, -1.595, 12.308], [-2.688, -4.922, 12.318], [-6.124, -8.228, 12.418], [-8.286, -7.143, 12.536], [-3.258, -1.933, 12.765], [-4.37, -6.615, 13.008], [-1.108, -3.221, 13.094], [-3.383, -8.942, 13.114], [-6.559, -5.494, 13.295], [-4.313, -4.297, 14.513], [-1.186, -0.91, 14.42], [-5.294, -1.97, 14.494], [-5.456, -9.038, 14.56], [-2.165, -5.497, 14.59], [-7.667, -7.904, 14.688], [-9.23, -9.611, 15.32], [-5.95, -6.068, 15.486], [-2.767, -2.556, 15.244], [-6.922, -3.658, 15.472], [-3.677, -0.294, 15.515], [-3.774, -7.201, 15.45], [-5.976, -1.173, 16.758], [-5.964, -8.251, 16.874], [-2.71, -4.752, 16.804], [-4.938, -3.732, 16.864], [-1.684, -0.168, 16.819], [-8.211, -7.154, 16.906], [-1.144, -3.086, 17.701], [-7.583, -10.085, 17.737], [-4.348, -6.602, 17.73], [-3.494, -2.064, 17.816], [-3.42, -8.922, 17.814], [-6.673, -5.45, 17.801], [-1.165, -1.006, 19.031], [-7.61, -7.914, 19.147], [-4.375, -4.593, 19.095], [-5.43, -1.931, 19.166], [-5.398, -8.966, 19.204], [-2.16, -5.524, 19.205], [-9.213, -9.535, 20.038], [-5.992, -6.131, 20.058], [-2.759, -2.595, 20.038], [-6.85, -3.654, 20.103], [-3.639, -0.225, 20.071], [-3.644, -7.253, 20.224], [-5.963, -1.032, 21.35], [-5.987, -8.271, 21.477], [-2.716, -4.672, 21.376]]}, "structure_relaxed_in_r2scan": {"lattice_angstrom": [[-6.478, 0.0, 0.0], [-3.239, -10.451, 0.0], [1.248, 1.727, 36.71]], "species": ["Si", "Si", "Si", "Si", "Rh", "Si", "Si", "Rh", "Rh", "Rh", "Rh", "Rh", "Si", "Si", "Si", "Rh", "Si", "Si", "Rh", "Si", "Rh", "O", "Zn", "O", "Zn", "Si", "O", "Zn", "Zn", "Zn", "Zn", "O", "O", "O", "O", "Zn", "O", "O", "O", "Zn", "Zn", "Zn", "O", "Zn", "O", "Zn", "O", "Zn", "O", "O", "Zn", "Zn", "Zn", "O", "Zn", "O", "Zn", "O", "Zn", "O", "Zn", "O", "Zn", "O", "Zn", "O", "Zn", "O", "Zn", "O", "Zn", "O", "Zn", "O", "Zn", "O", "Zn", "O", "Zn", "O", "Zn", "O", "Zn", "O", "Zn", "O", "Zn", "O", "Zn", "O", "Zn", "O", "Zn", "O", "Zn", "O", "Zn", "O", "Zn", "O", "Zn", "O", "Zn", "O", "Zn", "O", "Zn", "O", "Zn", "O", "Zn", "O", "Zn", "O", "Zn", "O", "Zn", "Zn", "Zn", "Zn", "O", "O", "O", "O", "O", "Zn", "Zn", "Zn", "Zn", "O", "O", "O", "Zn", "O", "O", "Zn", "O", "O", "Zn", "Zn", "Zn", "O", "Zn", "O", "O", "Zn", "O", "Zn", "Si", "Si", "Si", "Rh", "Rh", "Rh", "Si", "Rh", "Si", "Si", "Rh", "Rh", "Rh", "Rh", "Si", "Si", "Si", "Rh", "Si", "Si", "Si", "Rh", "Rh", "Rh", "Rh", "Rh", "Rh", "Si", "Si", "Si", "Si", "Si", "Si", "Rh", "Rh", "Rh", "Rh", "Rh", "Rh", "Si", "Si", "Si", "Si", "Si", "Si", "Rh", "Rh", "Rh", "Rh", "Rh", "Rh"], "cartesian_positions_angstrom": [[-6.246, -5.401, -15.227], [-2.994, -1.882, -15.244], [-3.01, -8.954, -15.158], [-2.471, -4.691, -14.553], [-7.866, -7.266, -14.409], [-5.646, -8.278, -14.379], [-5.615, -1.298, -14.391], [-4.718, -3.599, -14.393], [-1.457, -0.215, -14.279], [-2.36, -2.686, -13.053], [-5.636, -6.069, -12.951], [-8.915, -9.793, -12.873], [-3.449, -7.291, -12.96], [-6.641, -3.741, -12.797], [-3.412, -0.166, -12.747], [-1.852, -5.501, -12.413], [-3.947, -4.365, -12.298], [-0.669, -1.267, -12.112], [-5.12, -8.733, -11.997], [-7.379, -7.825, -11.982], [-4.921, -2.077, -11.834], [-1.35, -1.32, -10.454], [-8.144, -10.348, -10.448], [-7.911, -7.958, -10.324], [-5.082, -5.327, -10.342], [-4.846, -10.139, -10.165], [-4.818, -7.231, -10.035], [-1.766, -4.68, -10.172], [-6.218, -2.479, -9.552], [-3.716, -2.51, -9.549], [-3.121, -7.724, -9.374], [-3.453, -9.773, -9.281], [-6.562, -4.478, -9.273], [-6.195, -9.953, -9.206], [-3.447, -4.497, -9.257], [-6.365, -7.89, -9.148], [-6.478, -1.984, -7.602], [-3.272, -2.033, -7.61], [-3.178, -7.196, -7.471], [-6.503, -5.193, -7.446], [-3.283, -5.203, -7.449], [-6.491, -0.033, -7.41], [-6.47, -7.184, -7.372], [-3.205, -0.104, -7.333], [-8.09, -9.831, -6.557], [-1.63, -2.627, -6.647], [-1.654, -4.59, -6.528], [-4.879, -2.624, -6.588], [-4.842, -9.81, -6.485], [-4.895, -4.591, -6.504], [-4.801, -7.825, -6.525], [-8.091, -7.842, -6.487], [-1.62, -5.207, -4.664], [-8.097, -7.193, -4.645], [-4.86, -5.223, -4.648], [-4.852, -7.201, -4.663], [-8.099, -10.454, -4.656], [-4.859, -1.979, -4.712], [-4.855, -10.476, -4.63], [-1.621, -2.0, -4.737], [-3.239, -7.831, -3.74], [-3.239, -9.811, -3.74], [-6.478, -7.831, -3.74], [-6.478, -9.811, -3.74], [-6.478, -2.605, -3.74], [-6.478, -4.585, -3.74], [-3.239, -2.605, -3.74], [-3.239, -4.585, -3.74], [-6.478, -5.218, -1.87], [-6.478, -7.198, -1.87], [-3.239, -5.218, -1.87], [-3.239, -7.198, -1.87], [-6.478, -10.444, -1.87], [-3.239, -1.973, -1.87], [-3.239, -10.444, -1.87], [-6.478, -1.973, -1.87], [-8.097, -7.831, -0.935], [-8.097, -9.811, -0.935], [-4.858, -7.831, -0.935], [-4.858, -9.811, -0.935], [-4.858, -2.605, -0.935], [-4.858, -4.585, -0.935], [-1.619, -2.605, -0.935], [-1.619, -4.585, -0.935], [-4.858, -5.218, 0.935], [-4.858, -7.198, 0.935], [-1.619, -5.218, 0.935], [-8.097, -7.198, 0.935], [-4.858, -10.444, 0.935], [-1.619, -1.973, 0.935], [-8.097, -10.444, 0.935], [-4.858, -1.973, 0.935], [-6.478, -7.831, 1.87], [-6.478, -9.811, 1.87], [-3.239, -7.831, 1.87], [-3.239, -9.811, 1.87], [-3.239, -2.605, 1.87], [-3.239, -4.585, 1.87], [-6.478, -2.605, 1.87], [-6.478, -4.585, 1.87], [-3.239, -5.218, 3.74], [-3.239, -7.198, 3.74], [-6.478, -5.218, 3.74], [-6.478, -7.198, 3.74], [-3.239, -10.444, 3.74], [-6.478, -1.973, 3.74], [-6.478, -10.444, 3.74], [-3.239, -1.973, 3.74], [-4.854, -7.835, 4.659], [-4.853, -9.813, 4.662], [-8.099, -7.822, 4.679], [-8.098, -9.807, 4.669], [-1.616, -2.622, 4.658], [-1.623, -4.601, 4.694], [-4.861, -2.606, 4.672], [-4.862, -4.586, 4.672], [-1.573, -0.005, 6.521], [-4.848, 0.002, 6.531], [-4.898, -5.224, 6.544], [-1.642, -5.215, 6.588], [-4.812, -7.201, 6.514], [-1.598, -1.98, 6.514], [-8.09, -7.198, 6.548], [-4.86, -1.975, 6.537], [-6.445, -9.767, 7.405], [-6.438, -7.782, 7.437], [-3.22, -2.669, 7.407], [-3.227, -7.808, 7.5], [-6.481, -2.632, 7.487], [-3.215, -9.801, 7.506], [-3.295, -4.637, 7.512], [-6.491, -4.603, 7.516], [-3.121, -0.01, 9.192], [-3.151, -1.95, 9.208], [-6.316, -7.134, 9.284], [-6.392, -0.028, 9.342], [-6.475, -1.976, 9.334], [-3.18, -7.226, 9.398], [-3.34, -5.201, 9.428], [-6.574, -5.146, 9.456], [-7.907, -7.732, 10.244], [-7.954, -9.824, 10.239], [-4.733, -2.287, 10.241], [-1.742, -4.486, 10.191], [-4.804, -10.054, 10.327], [-4.75, -7.812, 10.409], [-4.983, -4.385, 10.424], [-1.652, -2.546, 10.443], [-7.728, -10.112, 11.975], [-1.848, 0.119, 12.045], [-4.995, -3.894, 12.127], [-6.043, -1.535, 12.283], [-2.72, -4.844, 12.366], [-6.187, -8.18, 12.39], [-8.343, -7.052, 12.554], [-3.238, -1.846, 12.615], [-4.373, -6.573, 13.089], [-1.133, -3.16, 13.087], [-3.43, -8.884, 13.115], [-6.572, -5.472, 13.233], [-4.366, -4.26, 14.536], [-1.236, -0.866, 14.403], [-5.322, -1.953, 14.482], [-5.478, -9.007, 14.547], [-2.189, -5.46, 14.614], [-7.679, -7.839, 14.674], [-9.249, -9.6, 15.333], [-5.97, -6.079, 15.442], [-2.803, -2.53, 15.263], [-6.99, -3.675, 15.416], [-3.747, -0.246, 15.451], [-3.78, -7.188, 15.465], [-6.035, -1.26, 16.762], [-6.001, -8.29, 16.867], [-2.761, -4.781, 16.852], [-4.972, -3.678, 16.848], [-1.736, -0.193, 16.812], [-8.232, -7.152, 16.916], [-1.178, -3.041, 17.664], [-7.644, -10.041, 17.682], [-4.391, -6.563, 17.732], [-3.446, -1.987, 17.732], [-3.412, -8.936, 17.739], [-6.637, -5.436, 17.739], [-1.18, -0.891, 19.107], [-7.64, -7.848, 19.16], [-4.409, -4.4, 19.154], [-5.452, -1.966, 19.119], [-5.431, -8.948, 19.174], [-2.184, -5.481, 19.185], [-9.27, -9.561, 20.025], [-6.008, -6.101, 20.007], [-2.805, -2.58, 19.991], [-7.002, -3.682, 20.004], [-3.767, -0.175, 20.002], [-3.749, -7.219, 20.075], [-6.001, -1.252, 21.368], [-6.017, -8.258, 21.48], [-2.764, -4.769, 21.426]]}}], "notes_on_the_results": {"notes": ["at electron barriers under 0.37 eV the Fermi level is inside r²SCAN's own conduction band, whose electrons may hold the barrier up", "the search could add or remove atoms at the chemical potentials given, as if from a reservoir, and the interface energy includes what that gained; had the two crystals been their only source, with pure elements left over, the same cells would give 1.43 J/m², or less if those elements reacted in turn"]}, "run_times": ["structure search with the learned potential PET-MAD (199 atoms): 993 s on 16 vCPUs (AMD EPYC).", "r²SCAN relaxation in our DFT code (199 atoms): 287 s on 16 vCPUs (AMD EPYC).", "r²SCAN single point in our DFT code (199 atoms): 2,398 s on 16 vCPUs (Intel Xeon)."]}